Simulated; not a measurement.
{"material": "amorphous Zn₅₁Ga₃₀Si₁₉ oxide", "family": "amorphous oxide semiconductors", "design": {"base": "Zn", "second": "Si", "second_percent": 19, "third": "Ga", "third_percent": 30, "fourth": null, "fourth_percent": 0}, "nominal_atomic_percent": {"Ga": 12.82, "O": 57.26, "Si": 8.12, "Zn": 21.79}, "method": "One cell of this glass, which learned potentials quenched from the melt and DFT then relaxed. One cell's values scatter about the glass's. Springs kept the hot anions from pairing. So fast a quench leaves more disorder than a real glass has, and the composition may really crystallise or unmix. VASP then calculated the cells in r²SCAN+rVV10 at one k-point, without spin. A cell counts as relaxed if no force is over 0.15 eV/Å. A learned potential proposes how the ions follow a strain or a field, and directions in which it slides are pinned. That can leave one cell's modulus a fifth too high. The moduli are Voigt's averages, an upper bound. Neighbours are counted within 1.32 times the cation's usual distance to its three nearest anions, and their means are over the cations. The mean bond length averages each kind of bond's median. The formation energy is from the elements' crystals and molecules, whose runs had their own cutoff and k-meshes, with no correction. The electrons' responses are plain r²SCAN's. ε∞ is from our DFT code, by perturbation theory on a 3×3×3 mesh, with the cells as VASP had relaxed them. The ions' part of κ is VASP's, with Born charges from a finite field at one k-point. The spectrum is VASP's, of independent electrons on a 3×3×3 mesh, with the empty bands raised by HSE06's shift. Tauc's line is fitted where α is 30,000 to 200,000 per cm, and no gap is given where it ends well below the cells' lowest transitions. The index is at 633 nm, from our DFT code's ε∞, with that spectrum's dispersion.", "check_against_measurements": {"summary": "Against measurements on dense films and bulk glasses of oxides and oxynitrides, this method's mean error, and its root-mean-square error in a change, were: density 1% low and 5% (45 cases); Young's modulus 18% low and 21% (29 cases); index 1% high and 3% (34 cases); dielectric constant κ 3% low and 37% (76 cases); Tauc gap 13% low and 23% (31 cases, and 1 with no value). Over amorphous materials of all sorts, they were 1% high and 2% for 50 bond lengths, and 1% high and 13% for 53 coordination numbers. No formation energy or thermal conductivity was compared. Those cases had ε∞ from VASP's finite field at one k-point, so the index and κ with our DFT code's ε∞ haven't been compared with measurements.", "properties": {"density": {"bar": "met", "least_change_taken_as_resolved": "12%"}, "Young's modulus": {"bar": "missed, with an error in a change of 21% (23% among films), against a bar of 11% and 64% for predicting no change", "least_change_taken_as_resolved": "26%"}, "refractive index": {"bar": "missed, with an error in a change of 4.1% among films, against a bar of 3.5% and 19% for predicting no change", "least_change_taken_as_resolved": "7%"}, "dielectric constant κ": {"bar": "missed, with an error in a change of 37% (45% among films), against a bar of 15% and 90% for predicting no change", "least_change_taken_as_resolved": "57%"}, "mean bond length": {"bar": "missed, with an error in a change of 2.7% among films, against a bar of 2% and 22% for predicting no change", "least_change_taken_as_resolved": "4%"}, "mean coordination number": {"bar": "missed, with an error in a change of 13% (15% among films), against a bar of 10% and 69% for predicting no change", "least_change_taken_as_resolved": "17%"}}}, "atoms_in_the_cell": {"Ga": 14, "O": 59, "Si": 8, "Zn": 22}, "density_g_per_cm3": 4.721, "youngs_modulus_gpa": 85.073, "mean_coordination": 4.227, "mean_bond_length_angstrom": 1.888, "formation_energy_ev_per_atom": -2.014, "static_dielectric_constant": 10.391, "refractive_index": 1.876, "bulk_modulus_gpa": 81.394, "shear_modulus_gpa": 32.084, "electronic_dielectric_constant": 3.414, "hse06_gap_between_levels_at_gamma_ev": 3.343, "failures": [], "structure_from_the_learned_potential": {"cubic_cell_side_angstrom": 10.876, "positions_angstrom": {"Ga": [[5.956, 1.568, 3.864], [0.348, 9.418, 3.569], [2.383, 2.384, 6.034], [4.745, 6.795, 5.495], [10.068, 7.21, 1.403], [4.666, 0.16, 6.248], [3.532, 9.353, 4.015], [5.343, 9.631, 9.225], [8.904, 7.153, 4.204], [4.923, 4.353, 2.888], [1.529, 10.402, 6.369], [1.937, 5.461, 6.731], [10.799, 4.813, 3.124], [2.454, 7.895, 8.279]], "O": [[1.476, 3.975, 2.727], [2.21, 6.738, 9.857], [4.55, 2.611, 3.392], [7.977, 0.132, 10.226], [0.242, 9.622, 5.351], [5.564, 10.848, 7.832], [9.887, 3.249, 3.529], [9.359, 2.413, 0.214], [1.969, 8.445, 3.371], [8.57, 7.94, 0.589], [3.223, 9.976, 5.736], [1.847, 0.343, 10.76], [1.042, 8.989, 0.974], [9.109, 6.573, 7.382], [5.749, 10.833, 4.795], [10.678, 5.494, 9.459], [9.663, 1.133, 5.327], [3.773, 10.548, 2.678], [0.856, 6.833, 7.515], [4.195, 2.28, 9.325], [6.934, 2.658, 4.967], [0.651, 0.106, 2.54], [6.775, 8.463, 9.116], [6.401, 4.208, 7.463], [1.576, 3.998, 5.789], [4.86, 8.143, 4.241], [4.124, 8.295, 8.966], [1.938, 1.376, 4.549], [6.089, 6.914, 0.634], [1.266, 1.245, 7.124], [3.468, 7.888, 1.332], [3.69, 4.904, 1.568], [7.906, 4.518, 9.646], [10.47, 6.024, 4.505], [6.073, 7.036, 6.713], [9.949, 8.278, 2.962], [7.28, 1.071, 2.668], [2.878, 2.362, 1.263], [1.606, 4.313, 0.05], [3.231, 6.758, 6.645], [6.555, 9.207, 1.936], [7.35, 2.132, 8.457], [1.688, 9.568, 8.019], [9.158, 3.674, 7.328], [4.95, 5.211, 4.542], [4.968, 5.449, 9.7], [10.121, 1.067, 8.864], [7.6, 6.975, 2.81], [5.101, 10.651, 10.792], [0.973, 6.617, 1.648], [8.563, 9.75, 7.511], [6.463, 4.268, 1.855], [9.589, 5.349, 1.66], [8.144, 8.632, 5.049], [4.133, 1.934, 6.414], [8.0, 5.445, 4.775], [10.211, 10.772, 0.301], [2.14, 4.56, 8.424], [10.22, 8.083, 9.363]], "Si": [[7.758, 3.698, 8.224], [10.325, 6.835, 8.408], [9.386, 1.033, 10.331], [7.177, 7.745, 1.455], [1.431, 5.331, 9.691], [0.788, 10.597, 0.939], [1.938, 7.9, 1.789], [2.397, 3.895, 1.421]], "Zn": [[3.042, 1.449, 2.978], [7.688, 8.041, 7.024], [5.442, 2.312, 7.878], [4.077, 6.506, 0.181], [6.491, 5.015, 0.053], [8.475, 2.06, 4.009], [8.576, 8.986, 9.667], [7.892, 4.917, 2.884], [1.062, 0.284, 8.973], [9.249, 10.169, 5.781], [9.464, 5.088, 6.013], [4.618, 9.444, 1.348], [3.652, 1.203, 10.757], [6.563, 9.18, 4.035], [0.23, 1.842, 3.918], [6.965, 0.208, 1.026], [6.481, 4.441, 5.546], [9.471, 4.262, 10.831], [3.872, 4.053, 9.168], [5.582, 6.883, 8.549], [7.577, 0.31, 8.12], [10.114, 1.935, 7.068]]}}, "structure_relaxed_by_dft": {"cubic_cell_side_angstrom": 10.802, "positions_angstrom": {"Ga": [[5.968, 1.582, 3.829], [0.312, 9.351, 3.491], [2.427, 2.376, 6.043], [4.64, 6.776, 5.452], [10.018, 7.344, 0.995], [4.683, 0.125, 6.169], [3.465, 9.235, 3.961], [5.364, 9.4, 9.113], [8.861, 7.197, 4.091], [4.838, 4.277, 2.965], [1.488, 10.384, 6.265], [1.804, 5.436, 6.603], [10.768, 5.114, 2.902], [2.383, 7.828, 8.158]], "O": [[1.274, 3.798, 2.622], [2.12, 6.609, 9.725], [4.458, 2.516, 3.449], [7.932, 0.275, 10.147], [0.211, 9.564, 5.272], [5.584, 10.709, 7.781], [9.646, 3.622, 3.552], [9.487, 2.336, 0.411], [1.931, 8.303, 3.358], [8.384, 8.206, 0.614], [3.202, 9.923, 5.671], [1.942, 0.087, 10.628], [0.967, 8.682, 0.907], [8.921, 6.542, 7.514], [5.837, 10.775, 4.788], [10.614, 5.194, 9.351], [9.627, 1.26, 5.327], [3.762, 10.453, 2.659], [0.708, 6.734, 7.493], [3.896, 2.154, 9.286], [6.968, 2.764, 4.822], [0.794, 10.795, 2.411], [6.796, 8.247, 8.959], [6.534, 4.637, 7.452], [1.482, 3.927, 5.662], [4.805, 8.042, 4.126], [3.98, 8.228, 9.047], [1.813, 1.393, 4.574], [6.007, 6.956, 0.592], [1.3, 1.273, 7.131], [3.437, 7.749, 1.312], [3.598, 4.773, 1.685], [7.821, 4.404, 9.705], [10.451, 6.105, 4.49], [5.896, 7.295, 6.635], [9.9, 8.201, 2.786], [7.3, 1.11, 2.618], [2.822, 2.205, 1.284], [1.714, 4.139, 10.773], [3.068, 6.779, 6.545], [6.421, 9.212, 2.001], [7.171, 2.24, 8.183], [1.56, 9.472, 7.905], [9.136, 3.743, 7.315], [4.806, 5.119, 4.643], [4.963, 5.36, 9.641], [10.091, 1.186, 8.841], [7.486, 6.965, 2.789], [5.152, 10.489, 10.678], [0.995, 6.379, 1.727], [8.65, 9.725, 7.578], [6.416, 4.249, 1.977], [9.469, 5.509, 1.474], [8.149, 8.673, 5.026], [4.169, 1.911, 6.409], [7.91, 5.609, 4.828], [10.194, 10.553, 0.181], [2.172, 4.462, 8.241], [10.113, 7.658, 9.719]], "Si": [[7.717, 3.796, 8.18], [10.19, 6.604, 8.492], [9.402, 1.034, 10.32], [7.067, 7.779, 1.467], [1.452, 5.144, 9.553], [0.835, 10.334, 0.857], [1.932, 7.674, 1.819], [2.373, 3.749, 1.42]], "Zn": [[2.919, 1.34, 3.011], [7.651, 8.067, 6.939], [5.286, 1.971, 8.075], [4.074, 6.831, 10.548], [6.369, 5.012, 0.216], [8.531, 2.046, 3.885], [8.55, 8.928, 9.557], [7.909, 4.81, 3.002], [1.134, 0.339, 8.895], [9.206, 10.209, 5.754], [9.395, 5.131, 5.94], [4.543, 9.329, 1.318], [3.674, 1.043, 10.792], [6.507, 9.077, 4.038], [0.362, 2.509, 4.037], [6.927, 0.167, 1.027], [6.452, 4.449, 5.528], [9.397, 4.167, 0.051], [3.868, 3.968, 9.172], [5.968, 6.426, 8.337], [7.631, 0.403, 8.087], [10.095, 2.035, 7.047]]}}, "run_times": ["r²SCAN response to a field in our DFT code, 4 runs (96 to 103 atoms): 23 to 28 s each on one H100."]}